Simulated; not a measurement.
{"formula": "C7H7N2O8Pr", "space_group": "P-1", "property": "effective masses", "method": {"name": "r²SCAN+rVV10 without spin–orbit coupling or phonons, as the bare bands' conductivity masses, averaged over each edge's carriers at 300 K", "program": "Our DFT code and BoltzTraP2 26.3.1"}, "notes": ["A carrier's mass is the harmonic mean over directions.", "The distance to the next band is the least at one k-point, among the states within 0.1 eV of the edge.", "A density-of-states mass gives the effective density of states at 300 K, and can lie under the conductivity mass where a band isn't parabolic.", "Real 4f levels, which are left out, can lie within the gap, and then take the place of a band edge.", "Values are capped at 50 mₑ. A heavier mass is only rough, and the interpolation's noise can make it far too light.", "Coordinates of k are in the reciprocal axes of the conventional cell.", "The remaining notes are on the crystal's structure and ground state.", "Pr is calculated as trivalent, with its 4f electrons held in the core, so their moment and levels are left out. Its PAW file is pslibrary's, regenerated with an added f projector that was set by agreement with VASP.", "Pr's filled 4f level can really lie above the anions' bands, and narrow the gap greatly.", "The gap in r²SCAN+rVV10 is usually too narrow, unless a real 4f level lies inside it."], "caution": "Some of these results are doubtful; see the notes after them.", "values": {"electron_mass_mₑ": 6.2, "electron_masses_by_direction_mₑ": {"at 3° from a": 2.6, "at 6° from the normal to the ab plane": 14, "at 12° from b": 41}, "electron_mass_within_layers_mₑ": 9.0, "electron_density_of_states_mass_mₑ": 7.4, "effective_density_of_conduction_states_at_300_K_per_cm3": 5e+20, "conduction_bottom_at": "zone-boundary point k = (0, 0.5, −0.5)", "distance_to_the_next_conduction_band_eV": 0.11, "hole_mass_mₑ": 45, "hole_masses_by_direction_mₑ": {"at 7° from a": 32, "at 14° from [011]": 33, "at 6° from [01−1]": "over 50"}, "hole_mass_within_layers_mₑ": 49, "hole_density_of_states_mass_mₑ": 15, "effective_density_of_valence_states_at_300_K_per_cm3": 1.5e+21, "valence_top_at": "zone-boundary point k = (0.5, 0, −0.5)", "distance_to_the_next_valence_band_eV": 0.02}, "structure": {"cell": {"a": 7.819, "b": 8.597, "c": 8.669, "alpha": 115.4, "beta": 100.06, "gamma": 97.36}, "sites": [["Pr", "2i", 0.1612, 0.4187, 0.1772], ["C", "2i", 0.0723, 0.9945, 0.0711], ["C", "2i", 0.1093, 0.3452, 0.7518], ["C", "2i", 0.2275, 0.2208, 0.7466], ["C", "2i", 0.243, 0.0894, 0.5891], ["C", "2i", 0.4189, 0.1297, 0.9016], ["C", "2i", 0.4337, -0.0032, 0.7436], ["C", "2i", 0.4407, 0.5246, 0.5658], ["O", "2i", 0.0074, 0.3245, 0.6136], ["O", "2i", 0.0563, 0.849, 0.0755], ["O", "2i", 0.0783, 0.7033, 0.713], ["O", "2i", 0.1142, 0.467, 0.9035], ["O", "2i", 0.1927, 0.1301, 0.171], ["O", "2i", 0.2827, 0.5251, 0.5035], ["O", "2i", 0.3004, 0.7264, 0.2503], ["O", "2i", 0.4907, 0.4394, 0.2783], ["N", "2i", 0.3128, 0.2386, 0.903], ["N", "2i", 0.344, 0.9756, 0.5883], ["H", "2i", 0.0231, 0.7168, 0.6106], ["H", "2i", 0.1606, 0.6299, 0.6638], ["H", "2i", 0.1723, 0.075, 0.4624], ["H", "2i", 0.2278, 0.7744, 0.1853], ["H", "2i", 0.3243, 0.8138, 0.3773], ["H", "2i", 0.4935, 0.1501, 0.0289], ["H", "2i", 0.4787, 0.0915, 0.2567]], "relaxed_in": "r²SCAN+rVV10", "starting_structure": "a measured one from the Crystallography Open Database"}, "ground_state": {"method": "r²SCAN+rVV10", "program": "our DFT code", "energy_above_hull_meV_per_atom": 147, "magnetic_order_without_4f_moments": "none"}, "notes_on_the_results": {"notes": ["Holes, whose edge lies at the zone-boundary point k = (0.5, 0, −0.5): 32.0 mₑ at 7° from a, 32.8 at 14° from [011] and 200 at 6° from [01−1], with a harmonic mean of 44.9. Within the layers the mass runs from 32.5 mₑ at 8° from [111] to 96 at 14° from b, with a harmonic mean of 48.6, or 39.4 with the heavier counted as 50. Their density-of-states mass, with all bands and valleys, is 15.1 mₑ. At the edge's own wavevector, the next band lies 0.19 eV lower. Among the states within 0.1 eV of the edge, that vertical distance falls to about 0.02 eV."], "on_the_method": {"known_error": "We have no test on bands as narrow as its electrons' and holes', whose masses depend strongly on the functional, and whose real carriers often hop as small polarons."}}, "run_times": {"this_property": ["Our DFT code, r²SCAN+rVV10 single point with band energies, 4 runs (50 atoms, 3×3×3 k-mesh): from 19 s (bands at 62 k-points) to 56 s (bands at 306 k-points) on 16 vCPUs (AMD EPYC), summing to 2.7 min.", "BoltzTraP2, band interpolation and Boltzmann transport (50 atoms, 7 bands, 328 irreducible k-points): 5 s on 4 vCPUs (AMD EPYC).", "Together these used 44 vCPU-minutes."]}}